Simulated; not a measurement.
{"formula": "YbIn2P2", "space_group": "R-3m", "property": "relaxed structure and formation energy", "method": {"name": "r²SCAN", "program": "our DFT code", "known_error": "On compounds other than oxides and halides in our tests, it missed measured formation enthalpies by 0.06 eV per atom and volumes by 1.6% on average. Its competing phases and elements may have used any of our builds. Put on one zero, their energies agreed within 0.13 meV per atom in nine of ten, but about one magnetic run in fifty ended in another state."}, "notes": ["A learned potential took the relaxation's first steps, and DFT finished it. No distortion of lower symmetry was looked for, except any that an order of spins or orbitals brings, so the crystal may be unstable against one.", "The hull is built from a list of measured and predicted phases of these elements, in the same method. Most of those were relaxed by a learned potential and then loosely by DFT, which in a few left the potential's cell as it was.", "The states at the Fermi level are averaged over about 0.1 eV.", "r²SCAN binds trivalent Yb too weakly, by about 0.6 eV for each Yb atom beyond its usual error, and divalent YbCl₂ by 0.4, in our tests against measurement."], "caution": "Some of these results are doubtful; see the notes after them.", "values": {"formation_energy_eV_per_atom": -0.78, "energy_above_hull_meV_per_atom": 0, "cohesive_energy_eV_per_atom": 3.5, "band_gap_eV": 0.0, "states_at_fermi_level_per_eV_per_atom": 0.06, "unenhanced_sommerfeld_coefficient_mJ_per_K2_per_mol_of_atoms": 0.15, "density_g_per_cm3": 6.35, "volume_Å3_per_atom": 24.3, "magnetic_order": "none", "formation_energy_with_spin_orbit_eV_per_atom": -0.769, "band_gap_with_spin_orbit_eV": 0.0, "states_at_fermi_level_with_spin_orbit_per_eV_per_atom": null, "dimensions_of_bonding": 3, "is_polar": false, "nearest_neighbours_Å": {"In–P": 2.62, "Yb–P": 2.89}, "neighbours": {"Yb": "6 P at 2.89 Å [YbP₆ octahedron]", "In": "3 P at 2.62 Å and 1 In at 2.79 Å [InP₃, with angles of 101°]", "P": "3 In at 2.62 Å and 3 Yb at 2.89 Å"}, "shortest_distances_of_other_pairs_Å": {"Yb–In": 3.72}, "lowest_mixture_of_other_formulas": [{"formula": "InP", "space_group": "F-43m", "share_of_atoms": 0.4, "formation_energy_eV_per_atom": -0.378, "structure_is_from": "the Materials Project"}, {"formula": "YbP", "space_group": "Fm-3m", "share_of_atoms": 0.4, "formation_energy_eV_per_atom": -1.438, "structure_is_from": "the Materials Project"}, {"formula": "In", "space_group": "Cmce", "share_of_atoms": 0.2, "formation_energy_eV_per_atom": -0.019, "lies_below_the_elements_reference": true, "structure_is_by_analogy": true}], "energy_above_that_mixture_meV_per_atom": -49}, "structure": {"cell": {"a": 4.044, "c": 25.73}, "sites": [["Yb", "3a", 0, 0, 0], ["In", "6c", 0, 0, 0.4457], ["P", "6c", 0, 0, 0.2674]], "relaxed_in": "r²SCAN", "before_relaxation": {"source": "a calculated one from the Alexandria database", "space_group": "R-3m", "cell": {"a": 4.067, "c": 26.066}, "sites": [["Yb", "3a", 0, 0, 0], ["In", "6c", 0, 0, 0.446], ["P", "6c", 0, 0, 0.2665]]}}, "notes_on_the_results": {"notes": ["The values with spin–orbit coupling rest on a further run, with no atom moved. All the others leave it out. In our tests on six compounds, our DFT code and VASP differed by 0.01 eV per atom on average in the coupling's effect on the formation energy. The states vary steeply with energy near the Fermi level, so their average can be far from the density at that level itself.", "Through its 6 P, Yb shares edges with 6 Yb and 6 In, and corners with 6 In. Through its 3 P, In shares edges with 3 Yb, and corners with 3 Yb and 6 In (In–P–In 101°).", "The formation energy is relative to fcc Yb, tetragonal In and black P (measured enthalpies usually start from red P or else from white P, which lies higher).", "Another structure of this formula, one built by analogy with a form of CaIn₂P₂, in space group P6_3/mmc, lies 3 meV per atom below the crystal, which counts as a tie, and has nearly the same volume.", "No moments survive from a start with parallel spins.", "It has no gap, as the valence and conduction bands overlap, by at least 0.26 eV. r²SCAN puts ytterbium's filled 4f states too high, which often closes a gap. In that functional the crystal's electrons nearly fill whole bands, so the real one may well be a semiconductor.", "With spin–orbit coupling it has no gap, as the valence and conduction bands overlap by at least 0.20 eV. Without it there is none, as they overlap by at least 0.26 eV. The two overlaps come from different k-points, so a change in them needn't all be the coupling's."]}, "run_times": {"relaxation_and_ground_state": ["The learned potential PET-MAD, first guess at the structure, which DFT may not use (5 atoms): 15 s on 4 vCPUs (Intel Xeon).", "Our DFT code, r²SCAN single point, 4 runs (5 atoms): from 10 s (338 k-points, spin-polarised, light settings) to 12 s (100 k-points, spin-polarised) on 4 vCPUs (Intel Xeon), summing to 44 s.", "Our DFT code, r²SCAN relaxation, 2 runs (5 atoms): 13 s (196 k-points, 6 steps) and 20 s (392 k-points, 4 steps) on 4 vCPUs (Intel Xeon).", "Our DFT code, r²SCAN single point with band energies, 2 runs (5 atoms, 432 k-points): 14 s (bands at 19 k-points) and 16 s (bands at 213 k-points) on 4 vCPUs (Intel Xeon).", "Our DFT code, r²SCAN single point with band energies (5 atoms, 432 k-points, bands at 610 k-points): 9 s on 16 vCPUs (Intel Xeon).", "Our DFT code, r²SCAN single point with density of states (5 atoms, 196 k-points, 1,568-point k-mesh for the density of states): 21 s on 4 vCPUs (Intel Xeon).", "Our DFT code, r²SCAN+SOC single point with density of states (5 atoms, 196 k-points, 1,568-point k-mesh for the density of states): 18 s on 16 vCPUs (Intel Xeon).", "Our DFT code, r²SCAN+SOC single point with band energies (5 atoms, 196 k-points, bands at 9 k-points): 22 s on 4 vCPUs (Intel Xeon).", "Together these used 18 vCPU-minutes."]}}